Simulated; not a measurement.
{"formula": "Ca2Cu3AgGe4", "space_group": "P-4m2", "property": "electric field gradients and quadrupole couplings", "method": {"name": "r²SCAN", "program": "dft", "known_error": "In our tests on 74 crystals, 83 quadrupole couplings of various elements lay typically 10% from the measured ones, and within 25% four times in five, though small ones can be far off."}, "caution": "Some of these results are doubtful; see the notes after them.", "structure": {"cell": {"a": 4.165, "c": 10.387}, "sites": [["Ca", "2g", 0, 0.5, 0.2519], ["Cu", "1a", 0, 0, 0], ["Cu", "2g", 0, 0.5, 0.6287], ["Ag", "1b", 0.5, 0.5, 0], ["Ge", "1c", 0.5, 0.5, 0.5], ["Ge", "1d", 0, 0, 0.5], ["Ge", "2g", 0, 0.5, 0.8571]], "relaxed_in": "r²SCAN", "starting_structure": "a calculated one from the Alexandria database"}, "values": {"sites": null}, "ground_state": {"method": "r²SCAN", "program": "dft", "energy_above_hull_meV_per_atom": 69, "magnetic_order": "none"}, "notes_on_the_results": {"notes": ["The gradients are for atoms at rest. Vzz is the tensor's principal value of largest size, in 10²¹ V/m², and η its asymmetry. C_Q is the size of eQVzz/h, for ⁶³Cu, which has spin 3/2 and Q = −220 mb (Stone, IAEA, INDC(NDS)-0833, 2021). A site's number counts its element's sites in the structure's order. None is given as a value, since a gradient at Cu didn't settle.", "The gradient at Cu1 didn't settle, since its Vzz of about −0.10 changes by 0.04 on a coarser mesh of k-points.", "At Cu2, Vzz = −1.33 along c (towards a neighbouring Ge) and η = 0.01, so ⁶³Cu has C_Q = 7.09 MHz and its NQR line at 3.54 MHz. A coarser mesh of k-points changes it by 6%.", "By Löwdin's projections, Cu2's d orbitals hold 9.68 electrons, and dxy + dx²−y² − (dxz + dyz)/2 − dz² is 0.00, with z along the axis of Vzz. These counts move charge from anions to cations, so they compare only between sites with like neighbours, and to about 0.03 electron. A positive imbalance makes Vzz more positive, but uneven p orbitals, which aren't counted, often outweigh it.", "Vzz at other sites: Ca +1.16, Ag −0.44, Ge1 −9.37, Ge2 −9.64, Ge3 +0.92 (with η = 0.89, so of unsure sign).", "At another element's site that isn't called unsure, a coarser mesh of k-points may change the gradient by up to a quarter, or by 0.04 × 10²¹ V/m² where it is small."]}, "run_times": {"this_property": ["r²SCAN single point with electric field gradients (10 atoms, 2,250 k-points): 39 s on 16 vCPUs (AMD EPYC).", "r²SCAN single point with electric field gradients (10 atoms, 1,014 k-points): 72 s on 4 vCPUs (AMD EPYC).", "r²SCAN single point (10 atoms, 486 k-points): 51 s on 4 vCPUs (AMD EPYC).", "Together these used 19 vCPU-minutes."]}}